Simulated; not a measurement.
{"formula": "Ba4Sr15La", "space_group": "P4/mmm", "property": "relaxed structure and formation energy", "method": {"name": "r²SCAN", "program": "dft", "known_error": "On alloys and other crystals with few anions or none in our tests, it missed measured formation enthalpies by 0.05 eV per atom and volumes by 1.5% on average. Its competing phases and elements may have used any of our builds. Put on one zero, their energies agreed within 0.13 meV per atom in nine of ten, but about one magnetic run in fifty ended in another state."}, "notes": ["The hull is built from a list of measured and predicted phases of these elements, in the same method. Most of those were relaxed by a learned potential and then loosely by DFT, which in a few left the potential's cell as it was.", "The states at the Fermi level are averaged over about 0.1 eV.", "A label such as Ba1 counts that element's sites, in the structure's order.", "Our list of phases has no other structure of this formula, so none was compared.", "r²SCAN can give a metal moments that are too large, or that the real one lacks, and can choose the wrong order."], "caution": "Some of these results are doubtful; see the notes after them.", "structure": {"cell": {"a": 6.663, "c": 25.82}, "sites": [["Ba", "2g", 0, 0, 0.1887], ["Ba", "2g", 0, 0, 0.3976], ["Sr", "1c", 0.5, 0.5, 0], ["Sr", "2e", 0, 0.5, 0.5], ["Sr", "2h", 0.5, 0.5, 0.192], ["Sr", "2h", 0.5, 0.5, 0.3977], ["Sr", "4i", 0, 0.5, 0.0894], ["Sr", "4i", 0, 0.5, 0.2952], ["La", "1a", 0, 0, 0]], "relaxed_in": "r²SCAN", "before_relaxation": {"source": "a calculated one from the Alexandria database", "space_group": "P4/mmm", "cell": {"a": 6.111, "c": 29.648}, "sites": [["Ba", "2g", 0, 0, 0.1905], ["Ba", "2g", 0, 0, 0.3971], ["Sr", "1c", 0.5, 0.5, 0], ["Sr", "2e", 0, 0.5, 0.5], ["Sr", "2h", 0.5, 0.5, 0.1917], ["Sr", "2h", 0.5, 0.5, 0.3971], ["Sr", "4i", 0, 0.5, 0.0892], ["Sr", "4i", 0, 0.5, 0.294], ["La", "1a", 0, 0, 0]]}}, "values": {"formation_energy_eV_per_atom": 0.017, "energy_above_hull_meV_per_atom": 25, "cohesive_energy_eV_per_atom": 1.93, "band_gap_eV": 0.0, "states_at_fermi_level_per_eV_per_atom": 0.94, "unenhanced_sommerfeld_coefficient_mJ_per_K2_per_mol_of_atoms": 2.2, "density_g_per_cm3": 2.9, "volume_Å3_per_atom": 57.31, "magnetic_order": "ferrimagnetic", "kind_of_order_is_decided_in_this_method": false, "net_moment_μB_per_formula_unit": 1.33, "dimensions_of_bonding": 3, "is_polar": false, "nearest_neighbours_Å": {"Sr–La": 4.05, "Sr–Sr": 4.05, "Ba–Sr": 4.2}, "neighbours": {"Ba1 and Ba2": "12 Sr at 4.20 to 4.71 Å", "Sr1": "8 Sr at 4.05 Å and 4 La at 4.71 Å", "Sr2": "8 Sr (4 at 4.25 and 4 at 4.71 Å) and 4 Ba at 4.25 Å", "Sr3 and Sr4": "8 Sr at 4.25 to 4.27 Å and 4 Ba at 4.71 Å", "Sr5": "9 Sr at 4.05 to 4.71 Å, 2 La at 4.05 Å and 2 Ba at 4.20 Å", "Sr6": "4 Ba (2 at 4.25 and 2 at 4.32 Å) and 8 Sr (2 at 4.25, 2 at 4.27 and 4 at 4.71 Å)", "La": "12 Sr (8 at 4.05 and 4 at 4.71 Å)"}, "lowest_mixture_of_other_formulas": [{"formula": "BaSr17", "space_group": "C2/m", "share_of_atoms": 0.768, "formation_energy_eV_per_atom": -0.006, "structure_is_by_analogy": true}, {"formula": "Ba13Sr2", "space_group": "P-1", "share_of_atoms": 0.181, "formation_energy_eV_per_atom": -0.022, "structure_is_from": "Alexandria"}, {"formula": "La", "share_of_atoms": 0.05}], "energy_above_that_mixture_meV_per_atom": 25}, "notes_on_the_results": {"notes": ["DFT reaches this structure both by itself and after a learned potential has taken the relaxation's first steps. No distortion of lower symmetry was looked for, except any that an order of spins or orbitals brings, so the crystal may be unstable against one.", "The crystal's relaxation moved far from the starting structure.", "The formation energy is relative to bcc Ba, fcc Sr (ferromagnetic in r²SCAN, unlike the real metal; the moments lower that metal by about 8 meV per Sr atom) and double hcp La.", "The magnetic order is undecided, since the runs disagree on how the lowest states rank.", "In its magnetic order, a distortion shifts atoms by up to 0.08 Å, which is averaged out in the structure that is given."]}, "run_times": {"relaxation_and_ground_state": ["The learned potential PET-MAD, first guess at the structure, which DFT may not use (20 atoms): 11 s on 4 vCPUs (AMD EPYC).", "r²SCAN single point, 6 runs (20 atoms): from 52 s (50 k-points, light settings) to 4.7 min (16 k-points, spin-polarised) on 4 vCPUs (Intel Xeon), summing to 14 min.", "r²SCAN single point, 36 runs (spin-polarised, light settings): from 30 s (20 atoms, 50 k-points) to 3.4 min (40 atoms, 50 k-points) on 16 vCPUs, summing to 43 min.", "r²SCAN relaxation, 22 runs: from 23 s (20 atoms, 32 k-points, 5 steps) to 12 min (40 atoms, 50 k-points, spin-polarised, 5 steps) on 16 vCPUs, summing to 53 min.", "r²SCAN single point, 2 runs (40 atoms, 32 k-points, spin-polarised, light settings): 10 to 12 min each on 16 vCPUs (AMD EPYC).", "r²SCAN single point with band energies, 2 runs (40 atoms, 50 k-points, bands at 30 k-points, spin-polarised): 4.6 to 4.7 min each on 16 vCPUs (AMD EPYC).", "Together these used 35 vCPU-hours."]}}